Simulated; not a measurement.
{"formula": "Bi2CuMnO6", "space_group": "C2", "property": "piezoelectric response", "method": {"name": "r²SCAN+U (U = 1.7 eV on Mn), from the Berry phases and stresses of strained cells, the Born charges and the vibrations at Γ, at 0 K, with those charges from Berry phases, and with the electronic permittivity in HSE06, in its magnetic order and averaged over that order's domains", "program": "dft", "known_error": "In our tests of r²SCAN on three crystals like wurtzite, d₃₃ was 2 to 20% from the measured one, and a soft crystal's coefficients, or those whose electrons' and atoms' parts largely cancel, can be much further off; none of those tests was on a magnet."}, "notes": ["Perturbation theory here doesn't take r²SCAN with spin, so the electronic permittivity, on which k² and g rest in part, is HSE06's. In our tests HSE06's electronic permittivity was 5% below the measured one in MnO, and 7 to 25% below PBEsol+U's in four oxides.", "The coefficients are the independent ones of one structural domain, in Voigt's notation, with x along a and y in the plane of a and b. e is for a held strain, and d for a free crystal. Both change sign in the inverted crystal.", "The values leave out spin–orbit coupling.", "The remaining notes are on the crystal's structure and ground state.", "r²SCAN binds monovalent Cu in oxides too weakly against divalent Cu and the metal, by about 0.1 eV for each Cu atom in our test against measurement. So it makes Cu₂O unstable against CuO and Cu, though the real one is stable.", "r²SCAN+U can choose the wrong magnetic order, or give one to a crystal that really has none."], "caution": "The crystal's structure or ground state is in some doubt; see the notes after the results.", "structure": {"cell": {"a": 9.785, "b": 5.374, "c": 5.328, "beta": 121.11}, "sites": [["Bi", "4c", 0.2491, 0, 0.7263], ["Cu", "2a", 0, 0.0452, 0], ["Mn", "2b", 0, 0.5547, 0.5], ["O", "4c", 0.0532, 0.3079, 0.2998], ["O", "4c", 0.0569, 0.804, 0.3089], ["O", "4c", 0.218, 0.5826, 0.8008]], "relaxed_in": "r²SCAN+U (U = 1.7 eV on Mn)", "starting_structure": "a calculated one from the Alexandria database"}, "values": {"largest_longitudinal_e_C_per_m2": 4.73, "largest_longitudinal_d_pC_per_N": 28.6, "largest_shear_d_pC_per_N": 74.7, "size_of_hydrostatic_d_pC_per_N": 11.4, "largest_longitudinal_g_mV_m_per_N": 52.7, "largest_thickness_coupling_k2_percent": 21.8, "largest_shear_thickness_coupling_k2_percent": 8.4, "largest_clamped_film_e31f_C_per_m2": 2.49, "largest_harvesting_figure_GPa": 16.1, "e_C_per_m2": {"e14": 0.89, "e16": 0.79, "e21": -1.39, "e22": -4.73, "e23": -1.76, "e25": 1.07, "e34": -0.96, "e36": -0.04}, "d_pC_per_N": {"d14": 19.4, "d16": 18.1, "d21": 5.4, "d22": -28.6, "d23": 11.7, "d25": 74.4, "d34": -19.8, "d36": -2.3}, "elastic_constants_GPa": {"C11": 188, "C12": 68.8, "C13": 85.6, "C22": 209, "C23": 90.6, "C33": 242, "C44": 49.0, "C55": 20.0, "C66": 47.5, "C15": -19.5, "C25": -2.8, "C35": -33.2, "C46": -3.5}}, "ground_state": {"method": "r²SCAN+U", "program": "dft", "energy_above_hull_meV_per_atom": 71, "magnetic_order": "ferromagnetic", "kind_of_order_is_decided_in_this_method": false}, "notes_on_the_results": {"notes": ["The longitudinal e is largest in size along b, at −4.73 C/m². Of that, +0.37 comes from the electrons with the atoms held, and −5.10 from the atoms' shifts, to which the vibration at 105 cm⁻¹ (39% Bi, 33% O, 15% Cu and 12% Mn, by kinetic energy) gives −3.50.", "A plate's most nearly longitudinal thickness vibration has a coupling k² of up to 21.8%, with the plate's normal along b. Along it, the static permittivity with the cell held is 43.5, and the stiffness against stretching is 209 GPa. A shear thickness vibration's k² is up to 8.4%, with the normal along (x, y, z) = (0.44, 0.75, 0.49). Its motion is along (x, y, z) = (0.68, −0.47, 0.56), with an e of 1.13 C/m² in size and a stiffness at zero field of 39.5 GPa. The static permittivity along that normal is 39.5.", "In a film that its substrate holds in the plane, the transverse coefficient e₃₁,f, which is the charge on its faces for a stretch in the plane, is up to 2.49 C/m² in size, with the film's normal along (x, y, z) = (0.80, 0.55, 0.22). With that normal, e₃₁,f is −2.49 C/m² for a stretch along (x, y, z) = (−0.59, 0.78, 0.22), against −1.19 for one across that. Of the −2.49, −0.15 comes from the electrons with the atoms held, and −2.34 from the atoms' shifts, to which the vibration at 105 cm⁻¹ (39% Bi, 33% O, 15% Cu and 12% Mn, by kinetic energy) gives −1.22. The harvesting figure e₃₁,f²/ε is up to 16.1 GPa, with the normal along (x, y, z) = (0.83, 0.50, 0.26), where e₃₁,f is 2.47 C/m² in size and the film's relative permittivity is 42.7.", "In size, the largest longitudinal d is 28.6 pC/N, along b. The largest voltage coefficient g of a plate with electrodes on its faces, which is d over the free crystal's permittivity, both along its normal, is 52.7 mV m/N, along (x, y, z) = (−0.32, 0.81, 0.49). The largest shear coefficient of any cut is 74.7 pC/N in size, with the field along b, and the shear in the plane normal to the field. The hydrostatic coefficient, which is the polarisation that an equal pressure on all sides gives, is 11.4 pC/N in size. For a field along the polar axis, in whichever sense gives the larger result, the least of the three principal strain coefficients is −28.8 pC/N.", "For comparison, the crystal was relaxed again and calculated wholly in PBEsol, with a U of 7 eV on Cu and 3.9 eV on Mn. Its volume there is 0.7% smaller. Its gap on the k-mesh is then 0.86 eV. That gives a largest longitudinal e of 5.25 C/m² and d of 31.5 pC/N. That relaxation, and any run in PBEsol with phonons or Berry phases, count in this record's times, but not in its values.", "The remaining notes are on the crystal's structure and ground state.", "The crystal's relaxation began in space group C2/m with 10 atoms in the primitive cell, and didn't keep that symmetry.", "The magnetic order is undecided, since an order that lay near or below parallel spins in rougher runs has no final run on this structure.", "The crystal has moments on Cu, which has no U, and in our tests on such compounds the gap in r²SCAN+U was typically a third of HSE06's."]}, "run_times": {"this_property": ["r²SCAN+U finite-difference Γ-point phonons with their ground state (10 atoms, 210 k-points, spin-polarised): 10 min on 16 vCPUs (Intel Xeon).", "r²SCAN+U single point with Berry-phase polarisation, 74 runs (10 atoms, spin-polarised): from 20 s (7×7×7 k-mesh) to 1.7 min (648 k-points) on 16 vCPUs, summing to 49 min.", "HSE06 single point (10 atoms, 4×4×4 k-mesh, spin-polarised): 82 s on 16 vCPUs (Intel Xeon).", "HSE06 DFPT permittivity and Born charges with their ground state (10 atoms, 4×4×4 k-mesh, further k-points of its own for the field's response, spin-polarised): 15 min on 16 vCPUs (Intel Xeon).", "PBEsol+U single point, 4 runs (20 atoms, spin-polarised): from 20 s (24 k-points, light settings) to 44 s (48 k-points) on 4 vCPUs (Intel Xeon), summing to 2.0 min.", "PBEsol+U single point, 3 runs (spin-polarised): from 21 s (10 atoms, 7×7×7 k-mesh) to 80 s (20 atoms, 168 k-points) on 16 vCPUs (Intel Xeon), summing to 2.7 min.", "PBEsol+U search for the lowest filling of the orbitals, 2 runs (20 atoms, 12 k-points, spin-polarised, light settings): 28 to 40 s each on 4 vCPUs (Intel Xeon).", "PBEsol+U relaxation (20 atoms, 90 k-points, spin-polarised, 7 steps): 62 s on 16 vCPUs (Intel Xeon).", "PBEsol+U single point with band energies, 2 runs (10 atoms, 7×7×7 k-mesh, spin-polarised): 29 s (bands at 44 k-points) and 55 s (bands at 507 k-points) on 16 vCPUs (Intel Xeon).", "PBEsol+U DFPT Γ-point phonons, permittivity and Born charges with their ground state (10 atoms, 210 k-points, further k-points of its own for the field's response, spin-polarised): 3.2 min on 16 vCPUs (Intel Xeon).", "PBEsol+U single point with Berry-phase polarisation, 13 runs (10 atoms, 648 k-points, spin-polarised): 27 to 70 s each on 16 vCPUs, summing to 9.8 min.", "Together these used 25 vCPU-hours."]}}